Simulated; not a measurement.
{"formula": "NaYTeS", "space_group": "R3m", "property": "orbital make-up of the electronic states", "method": {"name": "r²SCAN+rVV10, with Löwdin's projections of the states", "program": "our DFT code", "known_error": "In our tests on 61 crystals, our DFT code and VASP agreed within 0.05 eV on a centre and 1 point on a share nine times in ten, but another choice of orbitals often changes a share by 10 to 60% of itself, and typically moves a centre by 0.1 eV, or by 0.3 for an early metal's d and 0.7 for a metal's p."}, "notes": ["Our DFT code projects the states on free atoms' orbitals, made orthogonal by Löwdin's method, and our own script averages over energy, so counts and shares are approximate.", "A shell's centre is the mean energy of the middle 80% of its filled states, over all its element's atoms, and its marks are the means around their 10% and 90% points. Its count includes its share of the bonds, so a formally empty shell has one too.", "Energies are from the valence-band top, and states are counted down to −17 eV. A shell may have gaps between its marks, so its centre is a mean and needn't be a level. Weight in a distant band can pull a mark far out, and the centre too.", "The shares of the highest filled and the lowest empty state are means over any states that are degenerate with them. Those within 0.3 eV can differ, since a flatter band nearby can outweigh that state.", "The rest of the states lies in shells that aren't named, such as most elements' outer s, or in no orbital, as between the atoms. Most metals' empty p shells aren't projected on, so their neighbours' counts and shares take in part of that weight.", "The d shell of Y is wide enough to take in part of the neighbours' states, so its weight in the filled states can be too high.", "These states are calculated without spin–orbit coupling, which would split Te 5p.", "The remaining notes are on the crystal's structure and ground state.", "The gap in r²SCAN+rVV10 is typically 20 to 30% too narrow, by our tests.", "With spin–orbit coupling a gap in r²SCAN+rVV10 is usually too narrow, so it needn't be nearer the real one than the gap without."], "values": {"filled_shells": {"Y 4d": {"electrons_per_atom": 1.8, "centre_eV": null, "lower_mark_eV": null, "upper_mark_eV": -1.1}, "Te 5s": {"electrons_per_atom": 1.7, "centre_eV": -10.28, "lower_mark_eV": -10.6, "upper_mark_eV": -9.4}, "Te 5p": {"electrons_per_atom": 4.8, "centre_eV": -1.78, "lower_mark_eV": -3.3, "upper_mark_eV": -0.7}, "S 3p": {"electrons_per_atom": 4.9, "centre_eV": -2.92, "lower_mark_eV": -3.8, "upper_mark_eV": -1.7}}, "shares_within_0.3_eV_of_the_valence_band_top_percent": {"Te 5p": 76, "S 3p": 12, "Y 4d": 11, "the rest": 1}, "shares_within_0.3_eV_of_the_conduction_band_bottom_percent": {"Y 4d": 79, "S 3p": 7, "Te 5p": 3, "the rest": 11}, "shares_of_the_highest_filled_state_percent": {"Te 5p": 77, "S 3p": 15, "Y 4d": 8, "the rest": 1}, "shares_of_the_lowest_empty_state_percent": {"Y 4d": 80, "S 3p": 7, "Te 5p": 1, "the rest": 11}}, "structure": {"cell": {"a": 4.166, "c": 21.139}, "sites": [["Na", "3a", 0, 0, 0], ["Y", "3a", 0, 0, 0.4825], ["Te", "3a", 0, 0, 0.2378], ["S", "3a", 0, 0, 0.7499]], "relaxed_in": "r²SCAN+rVV10", "starting_structure": "a calculated one from the Open Quantum Materials Database"}, "ground_state": {"method": "r²SCAN+rVV10", "program": "our DFT code", "energy_above_hull_meV_per_atom": 41, "magnetic_order": "none"}, "notes_on_the_results": {"notes": ["Part of Y 4d lies far down, among the s bands, which pull its lower mark down to −10.3 eV, and can pull its centre too, which comes out at −3.24 eV, so neither is given as a value."]}, "run_times": {"this_property": ["Our DFT code, r²SCAN+rVV10 single point with density of states (4 atoms, 7×7×7 k-mesh, 16×16×16 k-mesh for the density of states): 19 s on 16 vCPUs (Intel Xeon)."]}}